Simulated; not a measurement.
{"property": "adsorption energy", "adsorbate": "MoCl5", "adsorbate_name": "molybdenum pentachloride", "adsorbate_formula": "Cl5Mo", "surface": "bare monoclinic WO₃(001)", "series": ["Adsorption of compounds of Mo on bare monoclinic WO₃(001), changing the ligands", "Adsorption of MoCl5 on bare oxides, changing the oxide"], "definition": "The energy of the slab with one adsorbate, less those of the relaxed clean slab and the free adsorbate, so that a negative one means binding. It has no zero-point, thermal or spin–orbit term.", "method": "Plane-wave PAW DFT, with a dipole correction and Gaussian smearing of 0.01 eV, extrapolated to none. r²SCAN+rVV10 relaxed the slabs at a cutoff of 570 eV with a shifted 2×2 mesh. rev-vdW-DF2, RPBE-D3, HSE06-D3 and ωB97M-V are self-consistent single points on those structures, at 510 eV (570 for ωB97M-V). D3 is the dftd3 library's, with zero damping for RPBE and Becke–Johnson damping for HSE06. The free adsorbate is in a box, at Γ. The DFT code's cutoffs are the middle of a smooth edge, and its single points have its search for lower electronic states. Its runs with the adsorbate are spin-polarised, with the total moment held.", "slab": "The slab was cut from the bulk crystal, with 4 layers of octahedra, of which the lowest 2 are held. Half of the outer W keep their upright O. Its back is bare and relaxed. Its cell has 96 O and 32 W, and one adsorbate on one side, which is 0.92 per nm².", "search": "The learned potential PET-MAD with D3 and another learned potential proposed poses from 208 starts and 48 further moves. DFT took a few steps in 10 trials, and went on to relax 5. The search was for the whole molecule, and didn't look for its reactions, whose products may lie much lower. Starts were put in contact, so a barrier may lie between the gas and a structure here.", "known_errors": "Against 25 measured energies of small molecules on bare MgO, TiO₂ and ZnO, r²SCAN+rVV10 passed our check. It missed them by 0.12 eV on average (20% of their mean), always binding too strongly, and changes between like cases by 0.08 eV (23%). The other methods' errors in the energies were 9% in rev-vdW-DF2, 17% in RPBE-D3, 24% in HSE06-D3 and 19% in ωB97M-V. None of those adsorbates had Cl or Mo, so this case counts as unchecked. In 76 adsorptions of molecules on silicon and, less often, its oxide and nitride, mostly weak ones, the mean differences from our values corrected to CCSD(T) were 8% (0.05 eV) for r²SCAN+rVV10, 10% for rev-vdW-DF2, 12% for ωB97M-V, 15% for RPBE-D3 and 17% for HSE06-D3. In 70 random cases, two searches that were at least as thorough as this one differed by over 0.05 eV in five (by up to 1.2 eV, or about 50%), and in a sixth only one of them found a minimum with the molecule whole. So a lower structure is missed in a few per cent or more. In 25 cases, 1.3 to 2 times the area moved the energy by 0.02 eV on average (1%), and 0.19 at most. In 27 cases on nine crystalline faces, a slab half as thick again moved it by 0.01 eV on average (1%) and 0.08 at most, but on rutile TiO₂(110) the thickness moved it by up to 0.3 eV (12%).", "notes": ["The crystal's relaxed lattice is up to 2.5% from the measured one (Acta Cryst. B 25, 1420), and the slab's W planes lie 3 to 4% further apart than in that relaxed crystal."], "adsorption_energy_eV": {"r²SCAN+rVV10": -1.42, "rev-vdW-DF2": -1.18, "RPBE-D3": -0.92, "HSE06-D3": -1.39, "ωB97M-V": -1.31}, "agreement": "The 5 functionals agree on the sign. They span 0.50 eV, or 35% of r²SCAN+rVV10's value.", "log10_of_the_desorption_rate_per_s": {"about": "Only an estimate, which takes the binding energy for the barrier. Its prefactor of 1e16 per second is assumed, and could be off by two or three powers of ten. Each 0.1 eV of error in the energy is about another, and r²SCAN+rVV10 mostly binds too strongly, so the true rate is probably higher, and may lie outside the range. A reaction may come first.", "150 °C": {"r²SCAN+rVV10": -1, "range_over_the_functionals": [-1, 5]}, "300 °C": {"r²SCAN+rVV10": 4, "range_over_the_functionals": [4, 8]}}, "in_r²SCAN+rVV10": {"geometry": {"about": "A bond here is a distance within 0.4 Å of the sum of two covalent radii, or 0.3 Å with H.", "binding": "Its Mo is bonded to 1 O of the surface; 1 of its Cl is bonded to 1 W of the surface.", "bonds_to_the_surface": {"adsorbate Mo (which had bonds to 5 Cl) to surface O (which had bonds to 1 W)": {"ang": [2.1], "bond_index_ICOBI": [0.37]}, "adsorbate Cl (which had bonds to 1 Mo) to surface W (which had bonds to 5 O)": {"ang": [2.74], "bond_index_ICOBI": [0.25]}}, "height_of_its_lowest_Cl_over_the_outermost_O_ang": 0.39, "its_most_changed_bonds_free_and_adsorbed_ang": {"Mo–Cl": [[2.222, 2.472], [2.306, 2.245], [2.235, 2.275], [2.235, 2.271]]}, "largest_move_in_the_slab_but_for_H_ang": {"W": 0.16}, "shortest_distance_to_its_periodic_images_ang": 7.37}, "parts_of_the_energy_eV": {"straining_the_slab": 0.39, "straining_the_adsorbate": 0.63, "joining_the_two_in_those_shapes": -2.44}, "rVV10's_term_within_the_whole_eV": -0.55, "bader_charges_e": {"net_on_the_adsorbate's_atoms": 0.04, "at_its_closest_bonds_before_and_after": {"adsorbate Mo (which had bonds to 5 Cl)": [2.08, 2.2], "surface O (which had bonds to 1 W)": [-0.8, -0.97], "adsorbate Cl (which had bonds to 1 Mo)": [-0.38, -0.57], "surface W (which had bonds to 5 O)": [3.13, 3.13]}}, "dipole_of_the_free_adsorbate_debye": 0.6, "shift_of_the_vacuum_level_on_adsorption_eV": 0.14, "moments_muB": {"free_adsorbate": 1.0, "clean_slab": 0.0, "slab_with_the_adsorbate": 1.0, "of_which_on_the_adsorbate_by_hirshfeld": 0.94}, "vibrations": {"about": "Harmonic and unscaled. The slab is fixed but for atoms bonded to the adsorbate (unless 6.5 or more times as heavy as their partner), so some modes are partly the slab's. The zero-point change is with all of it fixed. The adsorbed list has only modes with over 12% of their kinetic energy on the adsorbate, so it may lack the Mo–O stretching against the surface, in which mostly the slab's lighter atom moves. Modes against the surface are rough, and those under 100 cm⁻¹ aren't listed.", "free_per_cm": [442, 415, 394, 383, 321, 184, 177, 175, 147, 123], "adsorbed_per_cm": [411, 390, 388, 361, 351, 293, 258, 199, 187, 180, 161, 135, 124, 108], "change_of_zero_point_energy_on_adsorption_eV": 0.03}, "other_relaxed_structures": [{"binding": "Its Mo is bonded to 1 O of the surface; 2 of its Cl are each bonded to 1 W of the surface.", "closest_bonds": ["adsorbate Mo (which had bonds to 5 Cl) to surface O (which had bonds to 1 W), 1.88 Å", "adsorbate Cl (which had bonds to 1 Mo) to surface W (which had bonds to 5 O), 2.68 Å"], "energy_from_the_same_zero_eV": -1.15}, {"binding": "It is split into Cl4MoO (with O from the slab, bonded to the surface's W) and Cl (bonded to the surface's W). Within the adsorbate 1 Mo–Cl bond opened. Within the slab 1 W–O bond opened.", "energy_from_the_same_zero_eV": -1.12}], "structure": {"about": "In Å, from the slab's nearest atom, with z along the outward normal.", "cell_ang": [[10.416, 0.0, 0.0], [-0.042, 10.416, 0.0], [0.0, 0.0, 37.0]], "adsorbate": ["Mo -0.78 -0.75 1.80", "Cl 0.51 0.70 2.98", "Cl -1.70 -1.64 3.65", "Cl 0.92 -2.23 1.52", "Cl -2.16 -2.29 0.46", "Cl -2.38 0.81 1.37"], "nearest_atoms_of_the_slab": ["O 0.00 0.00 0.00", "W -2.52 -2.21 -2.25", "O -3.93 -3.39 -1.64", "O -1.38 -3.73 -2.12", "O -3.67 -0.79 -1.77", "O -1.06 -1.09 -2.26", "O -0.20 -4.89 0.09", "O -5.40 0.28 0.11", "O -1.41 1.49 -1.75", "O 1.25 -3.36 -1.67", "O -3.97 1.87 -1.62", "W 0.11 0.38 -1.70"]}}, "orbital_levels_from_the_vacuum_eV": {"about": "A thin slab's edges differ from a thick crystal's, and may be those of either face. An empty level within 1.2 eV of the vacuum is left out.", "r²SCAN+rVV10": {"clean_slab_over_the_whole_zone": {"highest_filled": -8.24, "lowest_empty": -6.9}, "free_adsorbate": {"highest_filled": -6.44, "lowest_empty": -5.95}, "clean_slab_on_the_mesh": {"highest_filled": -8.37, "lowest_empty": -6.31}, "with_the_adsorbate_on_the_mesh": {"highest_filled": -6.82, "lowest_empty": -6.45, "shares_of_those_on_the_adsorbate": [0.91, 0.0]}}, "HSE06": {"clean_slab_over_the_whole_zone": {"highest_filled": -8.99, "lowest_empty": -6.78}, "free_adsorbate": {"highest_filled": -7.36, "lowest_empty": -5.7}, "clean_slab_on_the_mesh": {"highest_filled": -9.12, "lowest_empty": -6.17}, "with_the_adsorbate_on_the_mesh": {"highest_filled": -7.71, "lowest_empty": -6.36, "shares_of_those_on_the_adsorbate": [0.93, 0.0]}}}, "runs_below": "They are those on the slab with its adsorbate, and any that ran out of memory. The references' had like inputs, and are left out with their warnings. The first steps were stopped after six on purpose, which the DFT code can call a failure.", "run_times": ["relaxations with a learned potential, and not DFT (134 atoms): 35 s on one shared H100.", "search for poses with the learned potential PET-MAD-S 1.6.0 and D3 (134 atoms): 1,581 s on 16 vCPUs (AMD EPYC).", "r²SCAN+rVV10 first steps from several poses in the DFT code, 3 runs (134 atoms): 1,581 to 2,982 s each on 16 vCPUs (AMD EPYC, Intel Xeon).", "r²SCAN+rVV10 relaxation, 5 runs (134 atoms): 311 to 2,785 s each on 16 vCPUs (AMD EPYC, Intel Xeon).", "run in the DFT code that needed more memory: 5,813 s on 16 vCPUs (Intel Xeon).", "r²SCAN+rVV10 forces at displaced structures, for vibrations, in the DFT code (134 atoms): 3,027 s on 32 vCPUs (AMD EPYC).", "r²SCAN+rVV10 single point, 4 runs (134 atoms): 504 to 954 s each on 16 vCPUs (AMD EPYC).", "rev-vdW-DF2 and RPBE single points (134 atoms): 720 s on 16 vCPUs (AMD EPYC).", "HSE06 single point (134 atoms): 3,832 s on 32 vCPUs (Intel Xeon).", "run in the DFT code that needed more memory: 5,066 s on 32 vCPUs (AMD EPYC).", "ωB97M-V single point (134 atoms): 8,940 s on 60 vCPUs (Intel Xeon)."]}